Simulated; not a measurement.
{"formula": "BaNd2NiO5", "space_group": "Immm", "property": "orbital make-up of the electronic states", "method": {"name": "r²SCAN+U (U = 2.4 eV on Ni), with Löwdin's projections of the states", "program": "our DFT code", "known_error": "In our tests on eleven compounds of Cr to Ni, VASP's U, which acts on other orbitals than our DFT code's, gave the d states 1 to 9 points more of the valence edge, in one made the lowest empty state another band's, and moved the d states' centre up by up to 0.4 eV and the anion's p down by up to 0.6 in the five where those were compared, while another choice of orbitals often changes a share by 10 to 60% of itself."}, "notes": ["Our DFT code projects the states on free atoms' orbitals, made orthogonal by Löwdin's method, and our own script averages over energy, so counts and shares are approximate.", "A shell's centre is the mean energy of the middle 80% of its filled states, over all its element's atoms, and its marks are the means around their 10% and 90% points. Its count includes its share of the bonds, so a formally empty shell has one too.", "What a shell has below the lowest energy that is counted, as in the 2s bands of N, O and F, is left out, so its count can be short.", "Energies are from the valence-band top, and states are counted down to −12 eV, or −17 for Ba 5p. A shell may have gaps between its marks, so its centre is a mean and needn't be a level. Weight in a distant band can pull a mark far out, and the centre too.", "The U lowers the filled states of the shell that it acts on and raises the empty ones, so these figures depend on its size.", "The shares of the highest filled and the lowest empty state are means over any states that are degenerate with them. Those within 0.3 eV can differ, since a flatter band nearby can outweigh that state.", "The rest of the states lies in shells that aren't named, such as most elements' outer s, or in no orbital, as between the atoms. Most metals' empty p shells aren't projected on, so their neighbours' counts and shares take in part of that weight.", "The empty d shell of Ba is projected on for the shares, and not for the counts.", "The d shells of Ba and Nd are wide enough to take in part of the neighbours' states, so their weight in the filled states can be too high.", "These states are calculated without spin–orbit coupling, which would split Ba 5p.", "The remaining notes are on the crystal's structure and ground state.", "Nd is calculated as trivalent, with its 4f electrons held in the core, so their moment and levels are left out. Its PAW file is pslibrary's, regenerated with an added f projector that was set by agreement with VASP.", "In our tests on oxides of divalent Mn or Ni, the gap in r²SCAN with a U was mostly too narrow, by up to 1.8 eV.", "r²SCAN+U can choose the wrong magnetic order, or give one to a crystal that really has none."], "structure": {"cell": {"a": 3.837, "b": 5.942, "c": 11.739}, "sites": [["Ba", "2a", 0, 0, 0], ["Nd", "4j", 0.5, 0, 0.2975], ["Ni", "2c", 0.5, 0.5, 0], ["O", "2d", 0.5, 0, 0.5], ["O", "8l", 0, 0.2415, 0.3558]], "relaxed_in": "r²SCAN+U (U = 2.4 eV on Ni)", "starting_structure": "a measured one from the Crystallography Open Database"}, "values": {"filled_shells": {"Ba 5p": {"electrons_per_atom": 5.9, "centre_eV": -11.85, "lower_mark_eV": -12.0, "upper_mark_eV": -11.5}, "Nd 5d": {"electrons_per_atom": 1.3, "centre_eV": -2.76, "lower_mark_eV": -4.3, "upper_mark_eV": -1.4}, "Ni 3d": {"electrons_per_atom": 8.2, "centre_eV": -2.83, "lower_mark_eV": -4.9, "upper_mark_eV": -0.6}, "O 2p": {"electrons_per_atom": 5.0, "centre_eV": -2.13, "lower_mark_eV": -4.0, "upper_mark_eV": -0.8}}, "shares_within_0.3_eV_of_the_valence_band_top_percent": {"O 2p": 62, "Ni 3d": 32, "Nd 5d": 2, "Ba 5d": 1, "the rest": 4}, "shares_within_0.3_eV_of_the_conduction_band_bottom_percent": {"Ba 5d": 44, "Nd 5d": 41, "O 2p": 10, "Ni 3d": 1, "the rest": 4}, "shares_of_the_highest_filled_state_percent": {"O 2p": 66, "Ni 3d": 26, "Nd 5d": 2, "Ba 5d": 1, "the rest": 4}, "shares_of_the_lowest_empty_state_percent": {"Ba 5d": 54, "Nd 5d": 34, "O 2p": 7, "the rest": 4}}, "ground_state": {"method": "r²SCAN+U", "program": "our DFT code", "energy_above_hull_meV_per_atom": 0, "magnetic_order_without_4f_moments": "antiferromagnetic"}, "notes_on_the_results": {"notes": ["The highest energy at which Ba 5p holds most of the states is −11.42 eV, and the next band begins 5.45 eV above that."]}, "run_times": {"this_property": ["Our DFT code, r²SCAN+U single point with density of states, 2 runs (18 atoms, 100 k-points, 900-point k-mesh for the density of states, spin-polarised): 51 s each on 16 vCPUs (AMD EPYC).", "Of these, the runs added for the analysis of the shells (methods run: r²SCAN+U) used 14 vCPU-minutes.", "Of these, the runs added for the analysis of the band edges (methods run: r²SCAN+U) used 14 vCPU-minutes.", "A calculation may also rest on runs that weren't added for it."]}}